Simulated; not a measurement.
{"formula": "BeF2", "space_group": "P3_121", "property": "Pockels effect", "method": {"name": "r²SCAN perturbation theory for χ⁽²⁾, the Raman tensors, the Born charges and the vibrations at Γ, in a clamped cell at 0 K and at low optical frequency", "program": "The DFT code for the response and the vibrations for the crystal's structure, with our own scripts for combining those by Veithen, Gonze and Ghosez's formula", "known_error": "In our tests on ten bulk crystals with gaps over 1.5 eV in r²SCAN, a main entry was typically 16% from the measured one and 0.6 to 1.3 times it, but three or four times off against films of AlN and GaN, and other entries were rougher."}, "notes": ["r is in Voigt's notation, with x along a and z along c. Symmetry gives the entries that aren't listed, and all change sign in the inverted crystal.", "Each largest value is over all polarisations of the light and directions of the field. The field's sense, which isn't given, is the one that makes r positive, and its parts' signs follow that.", "A field E changes the refractive index n by −n³rE/2.", "A direction in square brackets is a lattice vector's.", "The remaining notes are on the crystal's structure and ground state.", "The gap of a halide in r²SCAN is typically 25 to 35% too narrow, by our tests."], "structure": {"cell": {"a": 4.68, "c": 5.139}, "sites": [["Be", "3a", 0.4631, 0, "1/3"], ["F", "6c", 0.1339, 0.7213, 0.4441]], "relaxed_in": "r²SCAN", "starting_structure": "a measured one from the Crystallography Open Database"}, "values": {"largest_r_pm_per_V": 0.09, "largest_n3r_pm_per_V": 0.22, "largest_n3r_over_the_permittivity_along_the_field_pm_per_V": 0.06, "of_the_largest_r": {"light_polarised": "at θ = 76° from z and φ = −30° from x", "field": "along [110]", "electrons_part_pm_per_V": 0.07, "ions_part_pm_per_V": 0.02, "clamped_permittivity_along_the_field": 3.41, "vibrations_that_give_most": [{"frequency_cm-1": 389, "part_pm_per_V": 0.08, "kinetic_energy": "80% on F and 20% on Be"}, {"frequency_cm-1": 764, "part_pm_per_V": -0.06, "kinetic_energy": "61% on Be and 39% on F"}, {"frequency_cm-1": 196, "part_pm_per_V": -0.02, "kinetic_energy": "97% on F"}]}, "r_pm_per_V": {"r11": -0.08, "r41": 0.02}, "electrons_parts_pm_per_V": {"r11": -0.07, "r41": 0.0}, "ions_parts_pm_per_V": {"r11": -0.01, "r41": 0.02}, "refractive_indices_for_light_polarised": {"across c": 1.343, "along c": 1.346}}, "measured": ["Measured on BeF2 (amorphous): refractive index 1.275 (at 589 nm).", "Measured on BeF2 (phase not stated): refractive index 1.328 (at 589 nm).", "Measured on BeF2 (amorphous): refractive index 1.275 (visible light, printed wavelength doubtful)."], "ground_state": {"method": "r²SCAN", "program": "dft", "energy_above_hull_meV_per_atom": 0, "magnetic_order": "none"}, "notes_on_the_results": {"notes": ["The electrons' response keeps r²SCAN's own gap, which is about 9.4 eV on its k-mesh, though a mesh can miss the band edges. The cell is clamped, as above its acoustic resonances, so the part that a piezoelectric strain adds is left out.", "The product n³r is largest for about the same light and field as r.", "The ratio of n³r to the clamped permittivity along the field is largest for about the same light and field as r.", "The structure was relaxed with older ones."]}, "run_times": {"this_property": ["r²SCAN DFPT Γ-point phonons, permittivity and Born charges with their ground state (9 atoms, 5×5×5 k-mesh, further k-points of its own for the field's response): 39 s on 16 vCPUs (Intel Xeon).", "r²SCAN DFPT Raman tensors and χ⁽²⁾ with their ground state (9 atoms, 48 k-points, further k-points of its own for the field's response): 11 s on 16 vCPUs (Intel Xeon).", "Together these used 13 vCPU-minutes."]}}